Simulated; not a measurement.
{"material": "amorphous SiO₂/largely crystalline HfO₂ with an oxide layer of 75% Zr and 25% Pm", "family": "dipole layers between amorphous silica and largely crystalline hafnia", "design": {"dopant": "Zr", "codopant": "Pm", "share": 25}, "added_cations_1e14_per_cm2": {"Pm": 1.81, "Zr": 5.44}, "method": "Learned potentials made this structure. NEP89 quenched the two films, and PET-MAD relaxed them, and then, with every mass set to 25 u, melted the middle of the stack at 5000 K, held it at 3200 K for 4.5 ps, cooled it to 1400 K in 9 ps and then to 100 K, and relaxed it. r²SCAN in our DFT code at 500 eV (PAW, Γ point, dipole correction) then relaxed it for up to 12 steps, towards 0.12 eV/Å. Atoms tagged 0 stayed where the potentials put them, and those tagged 2 moved as one body. The undoped stacks' and crystalline oxides' values were calculated beforehand in our DFT code, with the same PAW files. A threshold shift is the vacuum step of a blank, which is the same stack with a layer of HfO₂, less this stack's. The learned potential is poor for open 4f shells, so it melted La in place of Pm, and only the DFT relaxation tells the two apart. There Pm is trivalent, with its 4f electrons held in the core, so their levels are left out of the gap.", "check_against_measurements": "This method missed its check: for six elements, differences between mean shifts were 0.32 V off, where 0.25 was allowed and predicting no change gives 0.44. That supports a large change's direction, and not its size. The other quantities are unchecked. No measured shift was compared for Pm. No measured shift was compared for Zr.", "limits": "There is no silicon channel, gate metal or fixed charge, and the layer was put at the interface by hand. The potentials have no explicit long-range electrostatics. PET-MAD's energies favour large dipoles more than r²SCAN's do, so it probably exaggerates differences between layers. The slab's free faces can set its gap. The melt's height is fixed by an assumed volume for each oxide, which the added thickness mostly repeats.", "note": "This is one small glass. Its step scatters from glass to glass by 0.6 to 1.2 V, depending on the layer, so only the mean of many is a prediction. A state's shares are as our DFT code divides it among the atoms, and another division would give other shares.", "caution": "Some of these results are doubtful; see the notes after them.", "zero_of_the_shifts": "The blank only adds HfO₂ to HfO₂, which should shift nothing, yet its vacuum step lies 0.26 ± 0.05 V from that of the stack with no layer, for an unknown cause. So the zero of these shifts is unsure by about that much, and those from the blank were mostly more negative than the measured ones. This layer's mean shift is negative from the blank and positive from the stack with no layer, so the calculation doesn't show which way it moves a threshold.", "threshold_shift_of_all_cells_V": {"mean": -0.224, "standard_error": 0.069, "cells": 126, "mean_from_the_stack_with_no_layer": 0.037}, "r2SCAN": {"vacuum_step_hafnia_less_silica_eV": -0.714, "slab_gap_eV": 4.006, "highest_filled_state_shares": {"O": 0.95, "Si": 0.0, "Hf": 0.04, "Zr": 0.0, "Pm": 0.0}, "lowest_empty_state_shares": {"O": 0.4, "Si": 0.02, "Hf": 0.11, "Zr": 0.35, "Pm": 0.12}, "threshold_shift_V": -1.191, "largest_force_left_eV_per_angstrom": 0.191, "dopants": {"Pm": {"effective_coordination_number": 3.44, "oxygen_bond_angstrom": 2.255, "share_of_its_oxygens_on_Si": 0.62, "share_of_its_oxygens_on_Hf": 0.38}, "Zr": {"effective_coordination_number": 5.23, "oxygen_bond_angstrom": 2.078, "share_of_its_oxygens_on_Si": 0.32, "share_of_its_oxygens_on_Hf": 0.68}}, "Si_O_Si_bridges": 41, "oxygens_on_one_Si": 14, "O_O_bonds": 0}, "structure_from_the_learned_potentials": {"cell_angstrom": [10.5, 10.5, 29.0], "elements": "O O O O O Si O Si O O O O Si O Si O Si O Si O O O O Si O Si Si Si O Si O O O Si O Si Si O Si Si O O Si O O Si O Si O O O O O O O Si Si O O O O Si O O O O O O Si O O Si O Hf O O O O Hf Hf O O Hf O O Hf O O Hf O Hf O O O O O Hf O Hf O O O O O O O Hf O O O Hf Hf Hf O O Hf O Hf Hf O O O Hf Hf Hf O O O O O O Hf Hf Hf O O Hf O O O O O O Hf O O Zr Zr O O O O Pm O Zr O Zr O O Zr O O Zr O O Pm O", "tags": "00010111010101100110000000010110111000000010110111001100010111111011110112222121121122112121222212112222122121122112121222111122211211121111121211111111111111111111111", "positions_angstrom": [[1.98, 3.914, 7.794], [7.871, 2.614, 7.912], [5.545, 5.747, 6.416], [5.041, 7.918, 10.333], [4.013, 0.08, 5.836], [2.968, 1.793, 11.306], [0.94, 5.4, 12.375], [1.159, 6.214, 10.988], [9.98, 6.447, 5.034], [8.232, 4.27, 12.485], [4.756, 4.007, 8.183], [5.818, 1.8, 9.496], [0.583, 4.335, 8.523], [6.787, 9.811, 9.824], [3.471, 7.989, 10.931], [0.914, 9.46, 8.773], [7.845, 2.907, 6.297], [2.435, 2.421, 12.669], [2.119, 10.379, 9.356], [8.814, 4.104, 5.776], [8.344, 1.584, 5.461], [6.611, 7.559, 8.093], [1.002, 4.284, 5.38], [5.262, 9.753, 6.452], [1.362, 9.98, 6.26], [8.335, 0.04, 5.984], [10.143, 5.045, 5.874], [2.789, 7.724, 14.106], [5.351, 8.254, 5.828], [9.893, 8.3, 12.324], [3.673, 7.716, 18.365], [2.798, 0.661, 8.087], [3.759, 10.457, 18.028], [6.852, 0.866, 10.33], [4.124, 0.661, 11.588], [9.176, 7.733, 5.672], [5.084, 4.227, 6.614], [10.095, 8.07, 6.969], [2.203, 3.553, 6.206], [0.196, 9.522, 7.325], [6.27, 3.27, 6.046], [4.989, 9.603, 8.039], [5.235, 0.3, 12.715], [9.394, 0.018, 7.239], [8.373, 1.511, 10.19], [5.037, 3.245, 9.632], [2.123, 1.965, 5.901], [5.198, 6.018, 14.992], [0.092, 9.487, 13.13], [5.946, 4.074, 10.724], [6.756, 10.362, 6.323], [8.835, 9.25, 5.055], [2.672, 6.629, 10.535], [3.162, 8.087, 12.528], [10.26, 2.956, 8.696], [2.582, 0.539, 6.488], [6.294, 7.138, 6.546], [2.977, 9.261, 10.108], [7.734, 7.048, 5.865], [9.146, 7.025, 13.106], [8.396, 4.192, 9.931], [7.408, 4.711, 11.107], [0.277, 7.592, 11.138], [7.214, 6.306, 11.113], [1.79, 1.022, 10.46], [10.331, 5.324, 7.477], [3.613, 2.942, 10.332], [0.7, 5.159, 9.873], [8.75, 2.791, 9.223], [4.678, 0.963, 14.092], [3.7, 4.014, 5.798], [5.851, 8.68, 9.077], [5.458, 5.038, 20.063], [1.912, 7.421, 22.438], [5.41, 0.738, 23.966], [0.162, 1.052, 22.14], [5.409, 3.545, 23.904], [1.789, 4.963, 19.98], [8.913, 2.171, 22.433], [5.407, 1.259, 18.652], [5.395, 6.628, 16.427], [1.91, 0.738, 23.961], [3.698, 3.906, 19.851], [2.009, 10.176, 19.87], [5.413, 8.798, 23.912], [5.413, 7.422, 22.443], [8.934, 10.252, 20.109], [1.885, 7.658, 20.308], [3.663, 10.087, 23.538], [0.666, 7.899, 18.0], [0.164, 10.089, 23.536], [6.308, 6.586, 13.948], [3.661, 1.053, 22.146], [8.912, 5.986, 23.963], [5.407, 5.985, 23.966], [7.166, 8.83, 21.961], [4.024, 0.026, 15.852], [0.162, 6.305, 22.144], [7.368, 9.236, 16.484], [5.459, 7.692, 20.285], [1.91, 5.985, 23.959], [3.661, 6.305, 22.143], [1.908, 3.545, 23.899], [7.161, 6.306, 22.151], [5.695, 9.256, 12.803], [3.655, 3.575, 21.949], [0.159, 4.834, 23.528], [6.972, 7.874, 18.166], [0.161, 8.825, 21.958], [3.7, 2.455, 18.501], [8.962, 1.168, 18.729], [3.658, 4.835, 23.53], [5.41, 2.171, 22.437], [8.979, 2.414, 20.321], [7.216, 2.418, 18.403], [7.163, 10.088, 23.542], [5.444, 2.487, 20.301], [1.91, 2.17, 22.43], [7.26, 8.928, 19.846], [1.915, 8.796, 23.907], [8.91, 3.547, 23.902], [0.157, 3.576, 21.945], [2.066, 6.449, 18.632], [10.165, 3.894, 16.369], [0.089, 3.842, 19.904], [5.492, 10.206, 19.945], [7.16, 3.579, 21.951], [7.162, 1.056, 22.152], [8.913, 8.797, 23.915], [3.696, 6.369, 14.417], [8.973, 7.785, 20.284], [7.16, 4.836, 23.535], [7.177, 3.958, 19.809], [5.419, 6.465, 18.423], [1.772, 2.387, 20.186], [8.916, 0.739, 23.963], [3.755, 9.081, 19.814], [0.13, 0.138, 18.23], [3.662, 5.212, 18.26], [8.942, 4.889, 19.644], [2.437, 1.47, 16.239], [3.67, 8.829, 21.956], [0.5, 3.589, 14.629], [8.913, 7.424, 22.443], [7.992, 0.027, 15.033], [3.034, 9.05, 14.98], [6.972, 7.71, 12.477], [0.061, 7.174, 16.151], [7.391, 10.442, 18.11], [8.462, 9.057, 11.923], [5.528, 9.327, 15.994], [0.803, 5.408, 17.252], [8.972, 0.578, 13.305], [5.275, 4.351, 15.105], [0.157, 9.012, 19.758], [8.418, 3.03, 15.916], [1.99, 1.176, 18.429], [8.981, 8.19, 16.024], [9.442, 5.553, 15.423], [6.558, 3.372, 16.465], [6.626, 0.973, 11.982], [0.0, 2.748, 18.098], [9.81, 5.094, 13.457], [5.412, 1.722, 16.599], [1.285, 7.23, 14.548], [2.968, 3.095, 14.669], [6.648, 4.783, 17.876]]}, "structure_after_r2SCAN": {"cell_angstrom": [10.5, 10.5, 29.0], "elements": "O O O O O Si O Si O O O O Si O Si O Si O Si O O O O Si O Si Si Si O Si O O O Si O Si Si O Si Si O O Si O O Si O Si O O O O O O O Si Si O O O O Si O O O O O O Si O O Si O Hf O O O O Hf Hf O O Hf O O Hf O O Hf O Hf O O O O O Hf O Hf O O O O O O O Hf O O O Hf Hf Hf O O Hf O Hf Hf O O O Hf Hf Hf O O O O O O Hf Hf Hf O O Hf O O O O O O Hf O O Zr Zr O O O O Pm O Zr O Zr O O Zr O O Zr O O Pm O", "tags": "00010111010101100110000000010110111000000010110111001100010111111011110112222121121122112121222212112222122121122112121222111122211211121111121211111111111111111111111", "positions_angstrom": [[1.98, 3.914, 7.794], [7.871, 2.614, 7.912], [5.545, 5.747, 6.416], [5.14, 7.937, 10.336], [4.013, 0.08, 5.836], [3.047, 1.76, 11.295], [0.782, 5.388, 12.398], [1.192, 6.17, 11.041], [9.98, 6.447, 5.034], [8.185, 4.438, 12.45], [4.756, 4.007, 8.183], [5.891, 1.854, 9.447], [0.583, 4.335, 8.523], [6.838, 9.833, 9.748], [3.564, 7.983, 10.929], [0.914, 9.46, 8.773], [7.845, 2.907, 6.297], [2.498, 2.39, 12.641], [2.155, 10.334, 9.347], [8.814, 4.104, 5.776], [8.344, 1.584, 5.461], [6.611, 7.559, 8.093], [1.002, 4.284, 5.38], [5.262, 9.753, 6.452], [1.362, 9.98, 6.26], [8.335, 0.04, 5.984], [10.143, 5.045, 5.874], [3.145, 7.955, 14.057], [5.351, 8.254, 5.828], [9.992, 8.362, 12.186], [4.443, 8.09, 18.024], [2.798, 0.661, 8.087], [4.535, 10.798, 17.812], [6.923, 0.89, 10.227], [4.24, 0.65, 11.513], [9.176, 7.733, 5.672], [5.084, 4.227, 6.614], [10.095, 8.07, 6.969], [2.203, 3.553, 6.206], [0.196, 9.522, 7.325], [6.27, 3.27, 6.046], [4.989, 9.603, 8.039], [5.419, 0.4, 12.602], [9.394, 0.018, 7.239], [8.478, 1.468, 10.115], [5.074, 3.281, 9.63], [2.123, 1.965, 5.901], [5.465, 6.123, 14.758], [0.246, 9.587, 12.872], [5.956, 4.17, 10.687], [6.756, 10.362, 6.323], [8.835, 9.25, 5.055], [2.762, 6.577, 10.751], [3.474, 8.296, 12.496], [10.26, 2.956, 8.696], [2.582, 0.539, 6.488], [6.294, 7.138, 6.546], [3.023, 9.16, 9.997], [7.734, 7.048, 5.865], [9.156, 7.171, 13.015], [8.418, 4.17, 9.927], [7.434, 4.819, 11.042], [0.357, 7.576, 11.048], [7.37, 6.407, 10.819], [1.86, 0.953, 10.483], [10.331, 5.324, 7.477], [3.661, 2.921, 10.317], [0.809, 5.145, 9.864], [8.764, 2.8, 9.202], [4.967, 1.199, 13.926], [3.7, 4.014, 5.798], [5.881, 8.694, 9.05], [6.265, 5.441, 19.714], [2.713, 7.834, 22.117], [6.211, 1.151, 23.645], [0.963, 1.465, 21.818], [6.21, 3.958, 23.583], [2.574, 5.369, 19.698], [9.714, 2.584, 22.112], [6.202, 1.59, 18.374], [6.055, 6.824, 16.039], [2.711, 1.152, 23.64], [4.5, 4.31, 19.522], [2.788, 10.567, 19.619], [6.215, 9.211, 23.591], [6.214, 7.835, 22.121], [9.678, 10.628, 19.857], [2.706, 8.053, 19.997], [4.464, 10.5, 23.216], [1.398, 8.315, 17.766], [0.965, 10.502, 23.214], [6.344, 6.52, 13.456], [4.463, 1.466, 21.825], [9.714, 6.399, 23.642], [6.208, 6.398, 23.644], [7.967, 9.243, 21.64], [4.622, 0.204, 15.694], [0.963, 6.718, 21.822], [7.993, 9.825, 16.118], [6.238, 8.068, 19.963], [2.712, 6.398, 23.638], [4.463, 6.718, 21.822], [2.709, 3.958, 23.577], [7.962, 6.719, 21.829], [5.913, 9.38, 12.732], [4.456, 3.988, 21.627], [0.96, 5.247, 23.207], [7.668, 8.258, 17.79], [0.963, 9.238, 21.636], [4.503, 2.816, 18.218], [9.73, 1.519, 18.485], [4.459, 5.248, 23.208], [6.212, 2.584, 22.116], [9.739, 2.842, 20.02], [8.063, 2.785, 17.964], [7.964, 10.501, 23.22], [6.313, 2.888, 19.956], [2.712, 2.583, 22.109], [8.02, 9.26, 19.507], [2.716, 9.209, 23.586], [9.712, 3.96, 23.581], [0.958, 3.989, 21.624], [2.817, 6.842, 18.325], [10.603, 4.447, 16.424], [0.91, 4.221, 19.589], [6.27, 10.576, 19.683], [7.961, 3.992, 21.63], [7.963, 1.469, 21.831], [9.715, 9.21, 23.594], [3.914, 6.544, 14.448], [9.744, 8.144, 19.955], [7.961, 5.249, 23.213], [7.953, 4.306, 19.408], [6.174, 6.833, 18.036], [2.549, 2.809, 19.884], [9.718, 1.152, 23.642], [4.529, 9.434, 19.512], [0.89, 0.491, 17.997], [4.391, 5.582, 17.951], [9.754, 5.156, 18.91], [3.071, 1.681, 16.088], [4.472, 9.242, 21.635], [1.037, 4.001, 14.821], [9.714, 7.838, 22.122], [8.474, 0.628, 14.69], [3.494, 9.226, 14.977], [7.082, 7.812, 12.194], [0.568, 7.643, 16.001], [8.124, 10.816, 17.867], [8.618, 9.155, 11.684], [6.167, 9.545, 15.618], [1.452, 5.818, 17.08], [9.259, 0.716, 12.749], [5.468, 4.464, 14.944], [0.936, 9.419, 19.48], [8.889, 3.8, 15.237], [2.741, 1.548, 18.182], [9.639, 8.85, 15.74], [9.854, 6.103, 15.461], [7.085, 3.66, 16.059], [6.775, 1.066, 11.857], [0.77, 3.055, 17.833], [9.698, 5.22, 13.594], [6.196, 1.871, 16.317], [1.599, 7.581, 14.326], [3.223, 3.256, 14.517], [7.268, 5.04, 17.499]]}, "notes_on_the_results": {"known_limit": "Where our DFT code holds a lanthanide's 4f shell in the core, it uses pslibrary's PAW files with an added f projector. That projector was set by agreement with VASP, so a repeat in VASP isn't wholly independent. "}, "run_times": ["melt and quench of 2 cells with the learned potential PET-MAD, 64 runs (167 atoms): 2,367 to 5,759 s each on 4 vCPUs (AMD EPYC, Intel Xeon).", "r²SCAN relaxation in our DFT code, 127 runs (167 atoms): 127 to 958 s each on 16 vCPUs (AMD EPYC, Intel Xeon).", "HSE06 single point in our DFT code, 4 runs (167 atoms): 510 to 1,216 s each on 16 vCPUs (AMD EPYC, Intel Xeon)."]}